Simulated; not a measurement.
{"formula": "MgSb2H2F14", "space_group": "Pnma", "property": "band gap", "method": {"name": "HSE06, without phonons or spin–orbit coupling, but for the values that name the coupling", "program": "dft"}, "notes": ["The change that spin–orbit coupling makes to the gap is from HSE06 made self-consistent with it.", "Coordinates of k are in the reciprocal axes of the conventional cell."], "values": {"band_gap_eV": 7.3, "gap_type": "direct", "valence_top_at": "Γ", "conduction_bottom_at": "Γ", "least_direct_gap_eV": 7.3, "band_gap_with_spin_orbit_eV": 7.3, "least_direct_gap_with_spin_orbit_eV": 7.3}, "structure": {"cell": {"a": 12.873, "b": 12.352, "c": 6.717}, "sites": [["Mg", "4c", 0.0912, 0.25, 0.2764], ["Sb", "4a", 0, 0, 0], ["Sb", "4c", 0.3318, 0.25, 0.9666], ["H", "8d", 0.0865, 0.0932, 0.5728], ["F", "4c", 0.2196, 0.25, 0.79], ["F", "4c", 0.2368, 0.25, 0.1927], ["F", "4c", 0.4388, 0.25, 0.7763], ["F", "4c", 0.4412, 0.25, 0.1687], ["F", "8d", 0.0257, 0.027, 0.7247], ["F", "8d", 0.0637, 0.1361, 0.0692], ["F", "8d", 0.1208, 0.1331, 0.4693], ["F", "8d", 0.1285, 0.5671, 0.0189], ["F", "8d", 0.1679, 0.5991, 0.4841]], "relaxed_in": "r²SCAN", "starting_structure": "a measured one from the Crystallography Open Database"}, "ground_state": {"method": "r²SCAN", "program": "dft", "energy_above_hull_meV_per_atom": 4, "band_gap_eV": 5.8, "band_gap_with_spin_orbit_eV": 5.8, "magnetic_order": "none"}, "notes_on_the_results": {"notes": ["The valence bands are as high at the zone-boundary point k = (0.5, 0, 0.5), to within 0.01 eV."], "on_the_method": {"known_error": "In our tests on 19 halides to which it gave over 6 eV, HSE06 was 2 eV narrower than the measured gap on average."}}, "run_times": {"this_property": ["HSE06 single point with band energies, 2 runs (76 atoms, 4 k-points): 41 s (bands at 2 k-points) and 46 s (bands at 6 k-points) on 32 vCPUs (AMD EPYC).", "HSE06+SOC single point with band energies (76 atoms, 4 k-points, bands at 2 k-points): 5.4 min on 32 vCPUs (AMD EPYC).", "Together these used 3.7 vCPU-hours."]}}